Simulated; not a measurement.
{"title": "Diffusion of Re through β-W, by vacancies", "series": ["Guests in β-W, on the host's site", "Re in elemental metals, on the host's site"], "method": "Plane-wave PAW DFT in our DFT code, in a neutral periodic cell of the ideal crystal, of fixed size, at 0 K, with no zero-point energy or spin–orbit coupling. The learned potential PET-OMat-S 1.0 proposed starting structures, and gives none of the values. r²SCAN relaxed them with quicker settings: a 2×2×2 k-mesh, a smearing of 0.2 eV, coarser grids, larger cores for a host's late metals, and plane waves that fade out around 390 eV. r²SCAN's energies are single points at those structures, on a 5×5×5 mesh (interpolated from a coarser one) with that cutoff at 450 eV and a search for lower electronic and magnetic states, and are extrapolated from a smearing of 0.1 eV to none. PBEsol, RPBE and optB86b-vdW gave single points on the coarse mesh, with spin only where r²SCAN has moments and with those structures stretched to each one's own lattice, and take r²SCAN's correction for the mesh.", "search": "The potential found 16 forms and tried 72 paths between them. r²SCAN then made 23 relaxations, screened the saddles that could matter by single points, and made 5 climbing-image elastic bands, from bent starts. No saddle's vibrations were calculated. The search allows one vacancy, within 5.1 Å of the guest, and at most one host atom on a wrong site, so it leaves out clusters of vacancies. This is diffusion through the perfect lattice, while in a real film grain boundaries are often much faster.", "definitions": "The migration barrier is the highest saddle of the lowest path found on which the guest can travel without end, over the defect's lowest form. The pair has to travel as a whole, so the vacancy must also get round the guest, or leave it and come back. A binding energy is positive where the two attract. The activation energies are the highest saddle over the lone guest on its site, with and without the cost of making the vacancy, and hold at low temperature while few guests are paired. But where a vacancy costs less than the binding energy, most guests on these sites are paired in equilibrium, so the one with equilibrium vacancies counts from the pair, and equals the migration barrier. Clusters aren't allowed for. A guest that prefers another sort of site has to pay that difference too. A removed host atom joins the host. A relaxation volume is by how much the defect would swell a free crystal, and directions are on the conventional cell's three axes.", "known_errors": "Against measurements, the main method's activation energies were 7% off on average (0.23 eV, and at worst 32% too low, for Pt in Pt) for self-diffusion in 9 metals, and 6% off on average (0.22 eV, and at worst 17% too high, for Al in Zr) for 14 solutes in Ni, W, Ti and Zr. Differences between guests in one host were off by 0.28 eV, which is 74% of their mean size, and 10 of the 11 over 0.3 eV had the right sign. That misses our mark for the differences. The barrier wasn't checked apart from the other terms. In tests, a final mesh 1.6 times as dense moved 9 barriers by 0.01 eV on average (0.4% of their size, and 0.03 eV at most), and 21 vacancies' formation energies by 0.03 eV on average (1.4% of their size, and 0.13 eV at most). Cells of twice the size moved 14 barriers by 0.09 eV on average (3.0% of their size, and 0.39 eV at most), and 12 vacancies' formation energies by 0.07 eV on average (2.3% of their size, and 0.29 eV at most). VASP in our DFT code's place moved 7 barriers by 0.01 eV on average (0.3% of their size, and 0.02 eV at most), and 4 vacancies' formation energies by 0.01 eV on average (0.3% of their size, and 0.02 eV at most). The search can miss a lower path or form. Of 53 routes that a test searched again, twice as hard and with other potentials, 4 ended with a saddle or a resting form over 0.1 eV lower, and 2 with one that much higher, by up to 23% of the barrier. Binding energies are less sure in proportion. The denser mesh moved 7 of them by 0.03 eV on average (9% of their size, and 0.06 eV at most), and the larger cells moved 10 by 0.04 eV (10%, and 0.14 eV at most).", "host": {"name": "β-W", "structure": "A15 (the β phase)", "space_group": "Pm-3n (223)", "r²SCAN lattice constants, Å": [5.054, 5.054, 5.054], "r²SCAN bulk modulus, GPa": 314, "supercell": "128 sites, at least 14.29 Å from their images"}, "values": {"migration barrier, eV": {"r²SCAN": 3.25, "PBEsol": 3.04, "RPBE": 3.0, "optB86b-vdW": 2.96}, "vacancy's formation energy, eV": {"r²SCAN": 3.76, "PBEsol": 3.75, "RPBE": 3.47, "optB86b-vdW": 3.61}, "activation energy with equilibrium vacancies, eV": {"r²SCAN": 6.91, "PBEsol": 6.74, "RPBE": 6.38, "optB86b-vdW": 6.5}, "binding energy of the lowest pair, eV": {"r²SCAN": 0.1, "PBEsol": 0.05, "RPBE": 0.08, "optB86b-vdW": 0.06}, "activation energy at a fixed concentration of vacancies, eV": {"r²SCAN": 3.15, "PBEsol": 2.99, "RPBE": 2.91, "optB86b-vdW": 2.89}, "the path's highest hop that moves the guest": {"in which": "the guest moves 2.26 Å", "its top over the lowest pair, eV": {"r²SCAN": 3.25, "PBEsol": 3.04, "RPBE": 2.96, "optB86b-vdW": 2.94}}, "directions": "That barrier is for travel along [1 0 0] or any equivalent. A vacancy that goes further than 5.1 Å from the guest wasn't tried, and might open more directions at that barrier.", "migration barrier in all three dimensions (an upper bound), eV": {"r²SCAN": 3.47, "PBEsol": 3.24, "RPBE": 3.21, "optB86b-vdW": 3.16}, "agreement": "r²SCAN, PBEsol, RPBE and optB86b-vdW put the migration barrier from 2.96 to 3.25 eV, a spread of 9% of r²SCAN's value."}, "rates": {"about": "Each is log₁₀ of a rate in s⁻¹, as ν exp(−E/kT) with that functional's energy. ν is 3.9 THz, the frequency in a sine-shaped well of the limiting hop's r²SCAN height, length and mass. That leaves out the entropy and the number of equivalent hops, which can add two or more decades, and an error of 0.1 eV is 0.75 decades at 400 °C.", "one pair's passages over the highest saddle": {"100 °C": {"r²SCAN": -31.3, "PBEsol": -28.5, "RPBE": -27.9, "optB86b-vdW": -27.3}, "400 °C": {"r²SCAN": -11.8, "PBEsol": -10.2, "RPBE": -9.8, "optB86b-vdW": -9.5}, "800 °C": {"r²SCAN": -2.7, "PBEsol": -1.7, "RPBE": -1.5, "optB86b-vdW": -1.3}}, "one guest atom's, with equilibrium vacancies": {"100 °C": {"r²SCAN": -80.8, "PBEsol": -78.5, "RPBE": -73.6, "optB86b-vdW": -75.2}, "400 °C": {"r²SCAN": -39.2, "PBEsol": -37.9, "RPBE": -35.2, "optB86b-vdW": -36.1}, "800 °C": {"r²SCAN": -19.9, "PBEsol": -19.1, "RPBE": -17.4, "optB86b-vdW": -18.0}}}, "the lowest form, in r²SCAN": {"form": "The guest is on a site of W, 0.04 Å from its centre. Empty site: W (2.8 Å from the guest).", "guest's nearest atoms' distances, Å": {"W": [2.71, 2.78, 2.78, 2.79, 2.79, 2.83, 2.83, 2.83, 2.83, 2.83, 2.85]}, "guest's Bader charge, e": -0.92, "guest's Bader volume, Å³": 19.3, "guest's moment, μB": 0.0, "relaxation volume, Å³": -8.0, "atoms around the guest (x y z from it, Å)": "W -1.12 0.00 2.47; W 2.48 -1.27 -0.01; W 2.48 1.27 -0.01; W -0.03 2.50 1.22; W -0.03 -2.50 1.22; W -2.53 -1.27 -0.03; W -2.53 1.27 -0.03; W 1.24 0.00 -2.54; W -0.02 2.52 -1.30; W -0.02 -2.52 -1.30; W -1.28 0.00 -2.54"}, "the highest saddle, in r²SCAN": {"on a hop in which": "the guest moves 2.26 Å", "guest's nearest atoms' distances, Å": {"W": [2.58, 2.58, 2.87, 2.87, 2.88, 2.88]}, "guest's Bader charge, e": -0.28, "guest's Bader volume, Å³": 20.8, "guest's moment, μB": 0.0, "relaxation volume, Å³": -7.7, "atoms around the guest (x y z from it, Å)": "W 0.00 0.00 2.58; W 0.00 0.00 -2.58; W 0.00 2.57 1.28; W 0.00 -2.57 1.28; W 0.00 2.57 -1.29; W 0.00 -2.57 -1.29; W -2.47 2.47 0.00; W 2.47 2.47 0.00; W -2.47 -2.47 0.00; W 2.47 -2.47 0.00"}, "path": {"about": "Energies here are r²SCAN's with the quicker settings, over form A, which is the lowest with the final ones. These hops can be repeated without end, and each round advances the guest by 2.53 Å along [1 0 0] on average.", "forms": {"A": {"energy, eV": 0.0, "form": "The guest is on a site of W, 0.04 Å from its centre. Empty site: W (2.8 Å from the guest)."}, "B": {"energy, eV": 0.25, "form": "The guest is on a site of W, 0.01 Å from its centre. Empty site: W (3.1 Å from the guest)."}, "C": {"energy, eV": 0.8, "form": "The guest is on a site of W, 0.04 Å from its centre. Empty site: W (2.8 Å from the guest)."}, "D": {"energy, eV": 0.31, "form": "The guest is on a site of W, 0.13 Å from its centre. Empty site: W (2.4 Å from the guest)."}}, "hops": [{"from": "B", "to": "C", "in which": "an atom of W moves 2.67 Å", "top, eV": 3.17}, {"from": "C", "to": "D", "in which": "an atom of W moves 2.64 Å", "top, eV": 3.2}, {"from": "D", "to": "D", "in which": "the guest moves 2.26 Å", "top, eV": 3.24}, {"from": "D", "to": "C", "in which": "an atom of W moves 2.64 Å", "top, eV": 3.2}, {"from": "C", "to": "B", "in which": "an atom of W moves 2.69 Å", "top, eV": 3.18}]}, "run_times": ["r²SCAN relaxation of the perfect supercell, in our DFT code (128 atoms): 149 s on 16 vCPUs (AMD EPYC).", "r²SCAN single points at the full cutoff, on the fine mesh with a search for lower electronic states, and on the coarse mesh, in our DFT code, 2 runs (127 to 128 atoms): 1,072 to 1,480 s each on 16 vCPUs (AMD EPYC, Intel Xeon).", "single points in PBEsol, RPBE, optB86b-vdW, in our DFT code, 2 runs (127 to 128 atoms): 197 to 354 s each on 8 vCPUs (AMD EPYC).", "relaxations of a reference crystal or molecule in each functional, in our DFT code, 6 runs (1 to 8 atoms): 5 to 18 s each on 8 vCPUs (AMD EPYC).", "a search for forms and paths with the learned potential PET-OMat-S 1.0, which only proposes structures (127 atoms): 458 s on 8 vCPUs (Intel Xeon).", "a stretch of the search for the lowest path, which is many r²SCAN relaxations and elastic bands, in our DFT code (127 atoms): 249 s on one H100.", "r²SCAN single points at the full cutoff, on the fine mesh with a search for lower electronic states, and on the coarse mesh, in our DFT code, 8 runs (127 to 128 atoms): 45 to 61 s each on one H100.", "single points in PBEsol, RPBE, optB86b-vdW, in our DFT code, 2 runs (127 to 128 atoms): 13 to 42 s each on one H100.", "a search for single sites' forms with the learned potential PET-OMat-S 1.0, which only proposes structures, 2 runs (127 to 128 atoms): 83 to 519 s each on 4 vCPUs (AMD EPYC).", "r²SCAN relaxations of one site, in our DFT code, 2 runs (127 to 128 atoms): 580 to 922 s each on 8 vCPUs (AMD EPYC 9755, Intel Xeon)."]}